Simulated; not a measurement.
{"material": "amorphous Hf₀.₈Pr₀.₂O₁.₆₃N₀.₁₈ on AlGaAs₂", "family": "amorphous insulators on silicon, germanium and other cubic channels", "design": {"channel": "AlGaAs2", "host": "Hf", "guest": "Pr", "share": 0.2, "nitrogen": 0.1}, "what": "one cell of amorphous Hf₀.₈Pr₀.₂O₁.₆₃N₀.₁₈", "formula": "Hf28Pr7N7O56", "method": "Quenched from the melt with the learned potential PET-MAD, which also gave the vibrations, and relaxed with its cell in r²SCAN (our DFT code). The gap with vibrations is from one snapshot, so its difference from the gap at rest is noisy. A gap is at Γ. It passes over one filled level for every 20 anions, and up to as many empty ones that are spread over fewer than ten atoms. The optical permittivity is from r²SCAN in VASP.", "check_against_measurements": {"summary": "This method failed its check, against internal photoemission from one group on 12 channels and photoemission from seven groups on silicon. Between channels, a change in the insulator's conduction edge over the channel's valence edge was 0.68 eV off (root mean square), where 0.5 was allowed and predicting no change gives 0.70. A change of insulator was 0.69 eV off for electrons, against 0.64, and 0.87 for holes, against 0.92. Without silica, both were about twice as far off as predicting no change. Against internal photoemission, the conduction edges of insulators other than silica lay 0.5 eV too low on silicon, on average, and 0.5 eV too high on germanium. Barriers for holes were 0.7 eV too high on average, and Al₂O₃'s and HfO₂'s on silicon 0.9 to 2.3 eV too high. Nine of the alloy channels weren't compared, SiGe among them. The channel's gap, which the barrier for electrons subtracts, is unchecked, as are the density, the permittivity and the bonds.", "properties": {}}, "known_limit": "Where our DFT code holds a lanthanide's 4f shell in the core, it uses pslibrary's PAW files with an added f projector. That projector was set by agreement with VASP, so a repeat in VASP isn't wholly independent.", "caveats": ["The learned potential treated Pr as La. DFT has Pr with its 4f shell in the core, so the edges leave out any 4f levels.", "By our own rule, a cell is partly crystallised if its cations' strongest Bragg peak is over half a perfect crystal's. Glassy ones have 0.15 to 0.4 of it, and some lie between.", "The hybrid's gaps of these glasses can miss those of real films by about 2 eV either way. Silica's is 9.9 eV against a measured 8.9 (Afanas'ev and Stesmans, 2000)."], "quench_ps": 13.8, "partly_crystallised": false, "density_g_cm3": 8.216, "optical_permittivity_zz": 4.234, "gap_ev": {"r2scan": 3.85, "hse06": 4.731, "dielectric_dependent_pbe0": 5.356, "dielectric_dependent_pbe0_with_vibrations": 5.197}, "cations": {"Hf": {"anions_around": 6.036, "median_bond_angstrom": 2.102}, "Pr": {"anions_around": 6.714, "median_bond_angstrom": 2.483}}, "largest_force_left_ev_angstrom": 0.039, "structure_from_learned_potential": {"lattice_angstrom": [[11.249, 0.0, 0.0], [0.0, 11.249, 0.0], [0.0, 0.0, 11.249]], "sites_fractional": [["Hf", 0.6386, 0.6896, 0.2455], ["O", 0.7654, 0.5482, 0.691], ["N", 0.4126, 0.3918, 0.7468], ["O", 0.6437, 0.8236, 0.6111], ["Hf", 0.3351, 0.8213, 0.7792], ["Hf", 0.3177, 0.2824, 0.8618], ["Pr", 0.6792, 0.9878, 0.3388], ["Hf", 0.5443, 0.7169, 0.5275], ["O", 0.3284, 0.4428, 0.5217], ["O", 0.5303, 0.5616, 0.6203], ["O", 0.9825, 0.6566, 0.9752], ["Hf", 0.0409, 0.7201, 0.6259], ["O", 0.8119, 0.1774, 0.8972], ["O", 0.0614, 0.422, 0.2718], ["O", 0.1612, 0.19, 0.1983], ["Hf", 0.3956, 0.8714, 0.2394], ["Hf", 0.524, 0.5362, 0.8036], ["O", 0.838, 0.4966, 0.9112], ["Hf", 0.0368, 0.4899, 0.9044], ["Pr", 0.3668, 0.1619, 0.3282], ["O", 0.4982, 0.8843, 0.8382], ["O", 0.8087, 0.427, 0.3443], ["O", 0.2698, 0.8356, 0.9337], ["O", 0.3818, 0.7799, 0.5765], ["Pr", 0.1867, 0.7279, 0.0692], ["Hf", 0.8018, 0.5252, 0.4977], ["O", 0.3252, 0.9912, 0.6928], ["O", 0.6903, 0.993, 0.043], ["Hf", 0.6182, 0.8384, 0.9547], ["Hf", 0.9479, 0.7812, 0.3745], ["Hf", 0.8368, 0.6641, 0.8231], ["O", 0.4946, 0.031, 0.2382], ["O", 0.2936, 0.4435, 0.2481], ["O", 0.9591, 0.3429, 0.7978], ["Hf", 0.9915, 0.2085, 0.907], ["Hf", 0.1653, 0.3696, 0.1404], ["O", 0.4375, 0.1996, 0.5231], ["Hf", 0.4266, 0.4441, 0.1348], ["O", 0.8415, 0.3651, 0.5811], ["N", 0.1567, 0.843, 0.7049], ["Hf", 0.1256, 0.021, 0.7285], ["O", 0.1589, 0.0628, 0.5472], ["O", 0.1726, 0.1762, 0.8312], ["O", 0.2464, 0.9388, 0.1549], ["O", 0.4934, 0.291, 0.1992], ["Pr", 0.6188, 0.1898, 0.0091], ["Hf", 0.6467, 0.3706, 0.2758], ["O", 0.7031, 0.1955, 0.3228], ["O", 0.4585, 0.1736, 0.8724], ["N", 0.0964, 0.8272, 0.4673], ["O", 0.0022, 0.5974, 0.7603], ["O", 0.333, 0.9603, 0.385], ["Hf", 0.997, 0.0366, 0.4718], ["O", 0.3053, 0.7136, 0.2462], ["Hf", 0.7399, 0.2328, 0.5042], ["Hf", 0.8507, 0.9935, 0.9521], ["O", 0.985, 0.8973, 0.0657], ["N", 0.7282, 0.3439, 0.111], ["O", 0.8813, 0.785, 0.6987], ["O", 0.7537, 0.6351, 0.1089], ["N", 0.688, 0.0636, 0.5461], ["O", 0.6462, 0.2765, 0.6672], ["O", 0.5432, 0.7947, 0.1163], ["O", 0.9547, 0.0236, 0.6466], ["O", 0.3636, 0.6357, 0.785], ["Hf", 0.7853, 0.936, 0.6405], ["O", 0.1668, 0.5215, 0.0358], ["Hf", 0.6851, 0.4922, 0.0234], ["Hf", 0.8967, 0.7447, 0.1038], ["O", 0.9501, 0.1216, 0.073], ["Hf", 0.7848, 0.3774, 0.7552], ["N", 0.5709, 0.5249, 0.21], ["Hf", 0.251, 0.8979, 0.5289], ["O", 0.318, 0.3272, 0.0315], ["O", 0.7924, 0.8039, 0.2544], ["O", 0.6461, 0.6667, 0.8739], ["Hf", 0.4802, 0.3634, 0.5747], ["O", 0.1676, 0.6016, 0.5789], ["O", 0.6387, 0.4022, 0.8659], ["Pr", 0.1767, 0.5724, 0.3721], ["O", 0.0061, 0.0284, 0.8656], ["O", 0.5349, 0.8023, 0.3555], ["O", 0.729, 0.9707, 0.8081], ["N", 0.9376, 0.6369, 0.4785], ["O", 0.8557, 0.9124, 0.4629], ["O", 0.0237, 0.7053, 0.2266], ["O", 0.0089, 0.9864, 0.2973], ["Hf", 0.0902, 0.025, 0.153], ["O", 0.6158, 0.3736, 0.4577], ["O", 0.8055, 0.8091, 0.948], ["Hf", 0.2753, 0.5114, 0.6852], ["O", 0.674, 0.6334, 0.4215], ["O", 0.4924, 0.5155, 0.9852], ["Pr", 0.524, 0.0732, 0.6926], ["O", 0.0255, 0.3405, 0.025], ["O", 0.1855, 0.4262, 0.8111], ["Pr", 0.9117, 0.2783, 0.2364], ["O", 0.9106, 0.1828, 0.433]]}, "structure_after_r2scan": {"lattice_angstrom": [[11.149, 0.066, -0.066], [0.066, 11.17, 0.217], [-0.066, 0.217, 11.33]], "sites_fractional": [["Hf", 0.6282, 0.6939, 0.2543], ["O", 0.7338, 0.5311, 0.6883], ["N", 0.4149, 0.392, 0.7501], ["O", 0.6782, 0.7809, 0.6403], ["Hf", 0.3377, 0.8281, 0.7928], ["Hf", 0.3233, 0.2789, 0.864], ["Pr", 0.6936, 0.9829, 0.3213], ["Hf", 0.5509, 0.7243, 0.537], ["O", 0.3155, 0.434, 0.5257], ["O", 0.5015, 0.5642, 0.6089], ["O", 0.0514, 0.645, 0.9864], ["Hf", 0.0414, 0.7261, 0.6161], ["O", 0.8063, 0.1903, 0.8759], ["O", 0.0656, 0.4165, 0.2712], ["O", 0.1264, 0.1777, 0.1923], ["Hf", 0.3921, 0.8867, 0.2551], ["Hf", 0.5339, 0.5325, 0.7927], ["O", 0.846, 0.5697, 0.9365], ["Hf", 0.0275, 0.5034, 0.8838], ["Pr", 0.4132, 0.177, 0.349], ["O", 0.5064, 0.8841, 0.8536], ["O", 0.7977, 0.4116, 0.3644], ["O", 0.2722, 0.8167, 0.944], ["O", 0.4085, 0.8184, 0.5942], ["Pr", 0.2021, 0.726, 0.1035], ["Hf", 0.8022, 0.5187, 0.5045], ["O", 0.3171, 0.0138, 0.7478], ["O", 0.693, 0.9863, 0.0317], ["Hf", 0.6166, 0.825, 0.9777], ["Hf", 0.9406, 0.7738, 0.359], ["Hf", 0.8, 0.6776, 0.7776], ["O", 0.5027, 0.0323, 0.2318], ["O", 0.3138, 0.3537, 0.2778], ["O", 0.9424, 0.3621, 0.8061], ["Hf", 0.9964, 0.2198, 0.9077], ["Hf", 0.1752, 0.3473, 0.157], ["O", 0.4116, 0.1883, 0.5628], ["Hf", 0.4185, 0.4471, 0.1267], ["O", 0.8303, 0.348, 0.5847], ["N", 0.1668, 0.848, 0.6937], ["Hf", 0.1343, 0.0284, 0.7239], ["O", 0.1641, 0.0542, 0.544], ["O", 0.1655, 0.1971, 0.8269], ["O", 0.231, 0.9305, 0.1653], ["O", 0.5117, 0.2895, 0.1743], ["Pr", 0.6244, 0.1942, 0.0267], ["Hf", 0.6488, 0.3753, 0.2644], ["O", 0.7134, 0.1919, 0.2986], ["O", 0.4706, 0.1779, 0.8863], ["N", 0.0853, 0.8394, 0.4567], ["O", 0.9732, 0.6013, 0.7408], ["O", 0.3348, 0.9805, 0.3903], ["Hf", 0.0005, 0.0258, 0.463], ["O", 0.3113, 0.7248, 0.3032], ["Hf", 0.7363, 0.2238, 0.4855], ["Hf", 0.8451, 0.994, 0.9252], ["O", 0.9708, 0.8887, 0.0471], ["N", 0.7485, 0.3651, 0.1114], ["O", 0.8983, 0.8068, 0.6978], ["O", 0.7241, 0.6759, 0.0943], ["N", 0.6706, 0.0564, 0.5244], ["O", 0.6307, 0.2629, 0.6599], ["O", 0.5211, 0.7991, 0.1314], ["O", 0.9481, 0.0344, 0.6311], ["O", 0.377, 0.6424, 0.7835], ["Hf", 0.7872, 0.9423, 0.6251], ["O", 0.258, 0.5289, 0.1447], ["Hf", 0.6828, 0.5122, 0.0223], ["Hf", 0.906, 0.7188, 0.0586], ["O", 0.9369, 0.125, 0.0569], ["Hf", 0.7682, 0.3357, 0.754], ["N", 0.5674, 0.5291, 0.201], ["Hf", 0.248, 0.8893, 0.5197], ["O", 0.3109, 0.3282, 0.0267], ["O", 0.7785, 0.7944, 0.2666], ["O", 0.6316, 0.6652, 0.8719], ["Hf", 0.4695, 0.3482, 0.5796], ["O", 0.1874, 0.6265, 0.5701], ["O", 0.6582, 0.4052, 0.8724], ["Pr", 0.2091, 0.539, 0.3733], ["O", 0.0068, 0.041, 0.8551], ["O", 0.5429, 0.8131, 0.3689], ["O", 0.7303, 0.9951, 0.7818], ["N", 0.9351, 0.635, 0.4796], ["O", 0.8534, 0.9055, 0.4589], ["O", 0.0084, 0.7044, 0.2105], ["O", 0.9745, 0.984, 0.2819], ["Hf", 0.0683, 0.0125, 0.1443], ["O", 0.5743, 0.3237, 0.4311], ["O", 0.8025, 0.8099, 0.918], ["Hf", 0.287, 0.526, 0.6831], ["O", 0.663, 0.6172, 0.4287], ["O", 0.4945, 0.5018, 0.9762], ["Pr", 0.5226, 0.0671, 0.7121], ["O", 0.0493, 0.3573, 0.0148], ["O", 0.1853, 0.4585, 0.8112], ["Pr", 0.9141, 0.2736, 0.2335], ["O", 0.9082, 0.1767, 0.4241]]}, "run_times": ["r²SCAN and HSE06 on the channel's crystal in our DFT code (8 atoms): 41 s on 16 vCPUs (AMD EPYC).", "melt, quench and vibrations of the glass with PET-MAD, 6 runs (98 atoms): 1,016 to 1,277 s each on 4 vCPUs (Intel Xeon).", "r²SCAN relaxation of the glass in our DFT code, 6 runs (98 atoms): 283 to 910 s each on 16 vCPUs (AMD EPYC, Intel Xeon).", "levels of the glass in our DFT code, once with HSE06 and twice with dielectric-dependent PBE0, 6 runs (98 atoms): 601 to 1,090 s each on 16 vCPUs (Intel Xeon).", "melt and quench of the insulator on the channel with PET-MAD, 10 runs (226 atoms): 621 to 1,468 s each on 16 vCPUs (AMD EPYC, Intel Xeon).", "r²SCAN relaxation of the stack in our DFT code, 10 runs (226 atoms): 269 to 1,190 s each on 16 vCPUs (AMD EPYC, Intel Xeon)."]}